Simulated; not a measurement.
{"formula": "BaMg2Zr2O7", "space_group": "I4/mmm", "property": "elastic stiffness", "method": {"name": "r²SCAN, from the stresses under strains of about 1% with the atoms relaxed, at 0 K", "program": "dft", "known_error": "In our tests of r²SCAN on semiconductors and insulators without moments, the bulk modulus was typically 6% from the measured one (167 crystals), and the shear modulus 4%, mostly too high (57)."}, "notes": ["The constants are the independent ones, in Voigt's notation, with x along a and y in the plane of a and b.", "The first three moduli are a polycrystal's, as Hill's means of Reuss's and Voigt's bounds, and they give the sound speeds and the Debye temperature. The hydrostatic bulk modulus is a single crystal's, in the limit of zero pressure. The minimum conductivity is Cahill's estimate of what vibrations alone would carry in the same solid fully disordered, at high temperature, and isn't the crystal's.", "An elastically stable crystal can still have unstable vibrations.", "The remaining notes are on the crystal's structure and ground state.", "The gap in r²SCAN is typically 20 to 30% too narrow, by our tests."], "values": {"bulk_modulus_GPa": 157, "shear_modulus_GPa": 94.3, "young_modulus_GPa": 236, "poisson_ratio": 0.25, "elastically_stable": true, "elastic_constants_GPa": {"C11": 327, "C12": 105, "C13": 84.3, "C33": 236, "C44": 85.5, "C66": 98.5}, "density_g_per_cm3": 5.17, "hydrostatic_bulk_modulus_GPa": 155, "bulk_modulus_bounds_GPa": [155, 160], "shear_modulus_bounds_GPa": [93.5, 95.0], "universal_anisotropy_index": 0.12, "bulk_over_shear_modulus": 1.67, "young_moduli_along_x_y_z_GPa": [279, 279, 203], "linear_compressibilities_along_x_y_z_per_TPa": [1.73, 1.73, 3.01], "longitudinal_sound_speed_km_per_s": 7.4, "transverse_sound_speed_km_per_s": 4.27, "mean_sound_speed_km_per_s": 4.74, "debye_temperature_K": 602, "minimum_lattice_thermal_conductivity_W_per_m_K": 1.6}, "structure": {"cell": {"a": 4.188, "c": 17.601}, "sites": [["Ba", "2a", 0, 0, 0], ["Mg", "4d", 0, 0.5, 0.25], ["Zr", "4e", 0, 0, 0.382], ["O", "2b", 0, 0, 0.5], ["O", "4e", 0, 0, 0.2624], ["O", "8g", 0, 0.5, 0.1228]], "relaxed_in": "r²SCAN", "starting_structure": "a calculated one from the Alexandria database"}, "ground_state": {"method": "r²SCAN", "program": "dft", "energy_above_hull_meV_per_atom": 68, "magnetic_order": "none"}, "run_times": {"this_property": ["r²SCAN relaxation in a fixed cell for the elastic constants, 4 runs (12 atoms, 147 k-points): from 10 s to 18 s (both of those: 5 steps) on 16 vCPUs (Intel Xeon), summing to 55 s.", "r²SCAN relaxation in a fixed cell for the elastic constants (12 atoms, 147 k-points, 1 step): 9 s on 4 vCPUs (Intel Xeon).", "Together these used 15 vCPU-minutes."]}}